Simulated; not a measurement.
{"formula": "CaNiAs2", "space_group": "Cmcm", "property": "electric field gradients and quadrupole couplings", "method": {"name": "r²SCAN", "program": "our DFT code", "known_error": "In our tests on 74 crystals, 83 quadrupole couplings of various elements lay typically 10% from the measured ones, and within 25% four times in five, though small ones can be far off."}, "notes": ["The gradients are for atoms at rest. Vzz is the tensor's principal value of largest size. A coupling is the size of eQVzz/h, for the isotope's tabulated quadrupole moment Q (Stone, IAEA, INDC(NDS)-0833, 2021). A site's number counts its element's sites in the structure's order.", "The gradient at Ni is less sure than the known error says. In our repeats of gradients over 0.3 × 10²¹ V/m² that passed our other checks, our DFT code's and VASP's sizes differed by over a quarter at 17 of 48 sites of Ni and 12 of 44 of Ir, against 4% of all others."], "caution": "Some of these results are doubtful; see the notes after them.", "structure": {"cell": {"a": 4.216, "b": 15.93, "c": 4.452}, "sites": [["Ca", "4c", 0, 0.1057, 0.25], ["Ni", "4c", 0, 0.3148, 0.25], ["As", "4c", 0, 0.4601, 0.25], ["As", "4c", 0, 0.7461, 0.25]], "relaxed_in": "r²SCAN", "starting_structure": "a calculated one from the Alexandria database"}, "values": {"sites": {"Ca": {"Vzz_1e21_V_per_m2": 0.6, "asymmetry": 0.38, "isotope": "43Ca", "quadrupole_coupling_size_MHz": 0.589, "highest_NQR_line_MHz": 0.124}, "Ni": {"Vzz_1e21_V_per_m2": 2.44, "asymmetry": 0.29, "isotope": "61Ni", "quadrupole_coupling_size_MHz": 9.55, "highest_NQR_line_MHz": 4.84}, "As1": {"Vzz_1e21_V_per_m2": 22.6, "asymmetry": 0.38, "Vzz_axis": "along c", "isotope": "75As", "quadrupole_coupling_size_MHz": 170, "highest_NQR_line_MHz": 87.0}, "As2": {"Vzz_1e21_V_per_m2": -11.9, "asymmetry": 0.43, "Vzz_axis": "along b", "isotope": "75As", "quadrupole_coupling_size_MHz": 89.4, "highest_NQR_line_MHz": 46.1}}}, "ground_state": {"method": "r²SCAN", "program": "our DFT code", "energy_above_hull_meV_per_atom": 38, "magnetic_order": "none"}, "notes_on_the_results": {"notes": ["By Löwdin's projections, As1's p orbital along the axis of Vzz holds 0.99 electrons, and the two across it 1.36 each on average; As2's p orbital along the axis of Vzz holds 1.40 electrons, and the two across it 1.17 each on average. These counts move charge from anions to cations, so they compare only between sites with like neighbours, and to about 0.03 electron. In our tests such counts followed large changes of a gradient, but not always those of about 10%.", "At Ca and Ni, a coarser mesh of k-points may change the gradient by up to a quarter, or by 0.04 × 10²¹ V/m² where it is small."]}, "run_times": {"this_property": ["Our DFT code, r²SCAN single point with electric field gradients, 2 runs (8 atoms): 16 s (1,200 k-points) and 27 s (2,688 k-points) on 16 vCPUs (AMD EPYC).", "Our DFT code, r²SCAN single point (8 atoms, 576 k-points): 38 s on 4 vCPUs (AMD EPYC).", "Together these used 14 vCPU-minutes."]}}